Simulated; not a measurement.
{"formula": "GaPO3Se", "space_group": "P1", "property": "band gap under pressure", "method": {"name": "r²SCAN, from cells of slightly less and more volume with the shape and atoms relaxed, at 0 K", "program": "dft", "known_error": "In our tests of r²SCAN on nine mostly stiff crystals without moments, the gap's dE/d ln V was on average 1.0 eV from the measured one and its dE/dP 7 meV per GPa, though a soft crystal's error per GPa can be many times that."}, "notes": ["The remaining notes are on the crystal's structure and ground state.", "The gap in r²SCAN is typically 20 to 30% too narrow, by our tests."], "structure": {"cell": {"a": 4.867, "b": 5.015, "c": 5.562, "alpha": 112.66, "beta": 92.83, "gamma": 117.77}, "sites": [["Ga", "1a", 0, 0, 0], ["P", "1a", 0.7417, 0.4893, 0.2334], ["O", "1a", 0.4077, 0.2662, 0.2543], ["O", "1a", 0.7333, 0.7458, 0.1519], ["O", "1a", 0.8538, 0.2857, 0.0233], ["Se", "1a", 0.1256, 0.7389, 0.6113]], "relaxed_in": "r²SCAN", "starting_structure": "a calculated one from the Open Quantum Materials Database"}, "values": {"gap_slope_with_pressure_meV_per_GPa": 37.6, "gap_slope_with_log_volume_eV": -1.01, "least_direct_gap_slope_with_log_volume_eV": -2.39, "hydrostatic_bulk_modulus_GPa": 27.0}, "ground_state": {"method": "r²SCAN", "program": "dft", "energy_above_hull_meV_per_atom": 87, "band_gap_eV": 3.5, "magnetic_order": "none"}, "notes_on_the_results": {"notes": ["With 2% less and more volume (steps of 0.02 in ln V), and the shape and atoms relaxed, the pressure changes by +0.56 and −0.52 GPa, which is a bulk modulus of 27.0 GPa. Each 1% of volume changes a by 0.46%, b by 0.31% and c by 0.46%, and the angles too.", "The r²SCAN gap changes by +18 meV when squeezed and by −22 meV when stretched, so dE/d ln V is −1.01 eV and dE/dP is 37.6 meV per GPa.", "The least direct gap changes by +46 meV when squeezed and by −50 meV when stretched, so its dE/d ln V is −2.39 eV and its dE/dP is 88.4 meV per GPa."]}, "run_times": {"this_property": ["r²SCAN relaxation in a fixed cell, 9 runs (6 atoms, 432 k-points): from 12 s (3 steps) to 32 s (6 steps) on 16 vCPUs (AMD EPYC), summing to 3.7 min.", "r²SCAN single point with band energies, 3 runs (6 atoms, bands at 124 k-points): from 12 s (80 k-points) to 13 s (100 k-points) on 4 vCPUs (AMD EPYC), summing to 37 s.", "Together these used 61 vCPU-minutes."]}}